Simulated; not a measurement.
{"formula": "VRuB2", "space_group": "Pmc2_1", "property": "relaxed structure and formation energy", "method": {"name": "r²SCAN", "program": "dft", "known_error": "On magnetic metals in our tests, it missed measured formation enthalpies by 0.08 eV per atom and volumes by 2% on average. Its competing phases and elements may have used any of our builds. Put on one zero, their energies agreed within 0.13 meV per atom in nine of ten, but about one magnetic run in fifty ended in another state."}, "notes": ["A learned potential took the relaxation's first steps, and DFT finished it. No distortion of lower symmetry was looked for, except any that an order of spins or orbitals brings, so the crystal may be unstable against one.", "The hull is built from a list of measured and predicted phases of these elements, in the same method. Most of those were relaxed by a learned potential and then loosely by DFT, which in a few left the potential's cell as it was.", "In our tests the cohesive energies of 22 transition metals missed by 0.4 eV per atom on average, and a compound carries its elements' errors in proportion.", "The states at the Fermi level are averaged over about 0.1 eV.", "A label such as B1 counts that element's sites, in the structure's order.", "The formation energy is relative to bcc V, hcp Ru and α-rhombohedral B.", "Our list of phases has no other structure of this formula, so none was compared.", "The relaxed crystal is itself among the listed phases, one from the Materials Project."], "caution": "Some of these results are doubtful; see the notes after them.", "structure": {"cell": {"a": 2.912, "b": 4.325, "c": 5.932}, "sites": [["V", "2a", 0, 0.1299, 0], ["Ru", "2b", 0.5, 0.3601, 0.3598], ["B", "2a", 0, 0.3547, 0.6518], ["B", "2b", 0.5, 0.143, 0.7141]], "relaxed_in": "r²SCAN", "before_relaxation": {"source": "a calculated one from the Materials Project", "space_group": "Pmc2_1", "cell": {"a": 2.932, "b": 4.338, "c": 5.972}, "sites": [["V", "2a", 0, 0.1315, 0], ["Ru", "2b", 0.5, 0.3576, 0.3613], ["B", "2a", 0, 0.3532, 0.6536], ["B", "2b", 0.5, 0.1432, 0.7149]]}}, "values": {"formation_energy_eV_per_atom": -0.526, "energy_above_hull_meV_per_atom": 112, "cohesive_energy_eV_per_atom": 6.36, "band_gap_eV": 0.0, "states_at_fermi_level_per_eV_per_atom": 0.67, "unenhanced_sommerfeld_coefficient_mJ_per_K2_per_mol_of_atoms": 1.57, "density_g_per_cm3": 7.72, "volume_Å3_per_atom": 9.34, "magnetic_order": "antiferromagnetic", "kind_of_order_is_decided_in_this_method": false, "net_moment_μB_per_formula_unit": 0.0, "dimensions_of_bonding": 3, "is_polar": true, "nearest_neighbours_Å": {"B–B": 1.76, "V–B": 2.24, "Ru–B": 2.26}, "neighbours": {"V": "7 B at 2.24 to 2.40 Å, 6 Ru (2 at 2.70 and 4 at 2.77 Å) and 4 V (2 at 2.91 and 2 at 3.17 Å)", "Ru": "7 B at 2.26 to 2.34 Å, 6 V (2 at 2.70 and 4 at 2.77 Å) and 4 Ru (2 at 2.91 and 2 at 3.20 Å)", "B1": "2 B at 1.76 Å (112° apart), 4 Ru (2 at 2.26 and 2 at 2.27 Å) and 3 V (2 at 2.28 and 1 at 2.40 Å)", "B2": "2 B at 1.76 Å (112° apart), 4 V (2 at 2.24 and 2 at 2.26 Å) and 3 Ru (1 at 2.30, 1 at 2.32 and 1 at 2.34 Å)"}, "lowest_mixture_of_other_formulas": [{"formula": "V3B4", "space_group": "P-4m2", "share_of_atoms": 0.398, "formation_energy_eV_per_atom": -0.882, "structure_is_from": "our own calculations"}, {"formula": "RuB", "space_group": "P-6m2", "share_of_atoms": 0.364, "formation_energy_eV_per_atom": -0.356, "structure_is_by_analogy": true}, {"formula": "V7Ru6B8", "space_group": "P6/m", "share_of_atoms": 0.239, "formation_energy_eV_per_atom": -0.661, "structure_is_by_analogy": true}], "energy_above_that_mixture_meV_per_atom": 112}, "notes_on_the_results": {"notes": ["The magnetic order is undecided, since the lowest states are too close to rank with confidence. DFT often gives a metal weak moments that the real one lacks, so this one's may not be real."]}, "run_times": {"relaxation_and_ground_state": ["The learned potential PET-OMat, first guess at the structure, which DFT may not use (8 atoms): 8 s on 4 vCPUs (Intel Xeon).", "r²SCAN single point, 10 runs: from 8 s (8 atoms, 420 k-points, light settings) to 28 s (16 atoms, 210 k-points, spin-polarised, light settings) on 4 vCPUs (AMD EPYC), summing to 2.7 min.", "r²SCAN single point, 8 runs (spin-polarised): from 9 s (16 atoms, 192 k-points, light settings) to 30 s (16 atoms, 576 k-points) on 16 vCPUs, summing to 2.2 min.", "r²SCAN relaxation, 3 runs: from 14 s (8 atoms, 500 k-points, 5 steps) to 28 s (16 atoms, 250 k-points, spin-polarised, 6 steps) on 16 vCPUs, summing to 58 s.", "r²SCAN single point, 2 runs (spin-polarised, light settings): 56 s (16 atoms, 210 k-points) and 97 s (8 atoms, 420 k-points) on 4 vCPUs (AMD EPYC).", "r²SCAN single point with band energies (16 atoms, 576 k-points, bands at 266 k-points, spin-polarised): 42 s on 16 vCPUs (AMD EPYC).", "Together these used 83 vCPU-minutes."]}}